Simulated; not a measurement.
{"formula": "Ba6AgN2", "space_group": "C2/m", "property": "electric field gradients and quadrupole couplings", "method": {"name": "r²SCAN+rVV10", "program": "dft", "known_error": "These runs use the DFT code's usual PAW data, as the ground state did."}, "notes": ["The gradients are for atoms at rest. Vzz is the tensor's principal value of largest size. A coupling is the size of eQVzz/h, for the isotope's tabulated quadrupole moment Q (Stone, IAEA, INDC(NDS)-0833, 2021). A site's number counts its element's sites in the structure's order.", "The gradients are those of the magnetic state, whose order, uneven filling of the orbitals or slight distortion can give a site a gradient or an asymmetry that the structure's symmetry forbids. Where it makes a site's atoms differ, the largest is given. An NQR line leaves out the hyperfine field of that order, which would split it."], "caution": "Some of these results are doubtful; see the notes after them.", "structure": {"cell": {"a": 14.727, "b": 5.312, "c": 10.129, "beta": 108.83}, "sites": [["Ba", "4i", 0.0701, 0, 0.7144], ["Ba", "4i", 0.3004, 0, 0.437], ["Ba", "4i", 0.3515, 0, 0.8735], ["Ag", "2a", 0, 0, 0], ["N", "4i", 0.2196, 0, 0.6451]], "relaxed_in": "r²SCAN+rVV10", "starting_structure": "a calculated one from the Alexandria database"}, "values": {"sites": {"Ba1": {"Vzz_1e21_V_per_m2": -20.0, "asymmetry": 0.17, "isotope": "137Ba", "quadrupole_coupling_size_MHz": 114, "highest_NQR_line_MHz": 57.2}, "Ba2": {"Vzz_1e21_V_per_m2": -16.7, "asymmetry": 0.91, "isotope": "137Ba", "quadrupole_coupling_size_MHz": 95.3, "highest_NQR_line_MHz": 53.8}, "Ba3": {"Vzz_1e21_V_per_m2": -14.2, "asymmetry": 0.48, "isotope": "137Ba", "quadrupole_coupling_size_MHz": 81.2, "highest_NQR_line_MHz": 42.1}, "Ag": {"Vzz_1e21_V_per_m2": -5.87, "asymmetry": 0.64}, "N": {"Vzz_1e21_V_per_m2": 1.13, "asymmetry": 0.92, "Vzz_axis": "towards a neighbouring Ba", "isotope": "14N", "quadrupole_coupling_size_MHz": 0.558, "highest_NQR_line_MHz": 0.547}}}, "ground_state": {"method": "r²SCAN+rVV10", "program": "dft", "energy_above_hull_meV_per_atom": 75, "magnetic_order": "ferromagnetic", "kind_of_order_is_decided_in_this_method": false}, "notes_on_the_results": {"notes": ["At Ba1, Ba2, Ba3 and Ag, a coarser mesh of k-points may change the gradient by up to a quarter, or by 0.04 × 10²¹ V/m² where it is small.", "Where the asymmetry is near 1, Vzz's sign and axis say little.", "The remaining notes are on the crystal's structure and ground state.", "The magnetic order is undecided, since no order with opposed spins was tried. DFT often gives a metal weak moments that the real one lacks, so this one's may not be real."]}, "run_times": {"this_property": ["r²SCAN+rVV10 single point with electric field gradients (9 atoms, 1,152 k-points, spin-polarised): 4.4 min on 16 vCPUs (Intel Xeon).", "r²SCAN+rVV10 single point with electric field gradients on a coarser k-mesh as a check (9 atoms, 576 k-points, spin-polarised): 2.5 min on 16 vCPUs (Intel Xeon).", "Together these used 1.8 vCPU-hours."]}}